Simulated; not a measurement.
{"formula": "La12Co6In", "space_group": "Im-3", "property": "orbital make-up of the electronic states", "method": {"name": "r²SCAN, with Löwdin's projections of the states", "program": "our DFT code", "known_error": "In our tests on 61 crystals, our DFT code and VASP agreed within 0.05 eV on a centre and 1 point on a share nine times in ten, but another choice of orbitals often changes a share by 10 to 60% of itself, and typically moves a centre by 0.1 eV, or by 0.3 for an early metal's d and 0.7 for a metal's p."}, "notes": ["Our DFT code projects the states on free atoms' orbitals, made orthogonal by Löwdin's method, and our own script averages over energy, so counts and shares are approximate.", "A shell's centre is the mean energy of the middle 80% of its filled states, over all its element's atoms, and its marks are the means around their 10% and 90% points. Its count includes its share of the bonds, so a formally empty shell has one too.", "Energies are from the Fermi level, and states are counted down to −12 eV, or −17 for La 5d, In 5s and In 5p. A shell may have gaps between its marks, so its centre is a mean and needn't be a level. Weight in a distant band can pull a mark far out, and the centre too.", "Densities of states are of both spins, and are converged to about 5%, except beside narrow peaks and in dips. Those at the Fermi level are averaged over about 0.1 eV, so beside a steep edge they take in its tail.", "The rest of the states lies in shells that aren't named, such as most elements' outer s, or in no orbital, as between the atoms. Most metals' empty p shells aren't projected on, so their neighbours' counts and shares take in part of that weight.", "The d shell of La is wide enough to take in part of the neighbours' states, so its weight in the filled states and at the Fermi level can be too high.", "The f shell of La is empty in the free atom, so its count is mixed in from other states, and its weight in the filled states and at the Fermi level depends much on the projection.", "These states are calculated without spin–orbit coupling, which would split In 5p.", "The remaining notes are on the crystal's structure and ground state.", "r²SCAN puts the magnetic metals Cr, Fe and Co too low in energy beside many of their compounds, so one that has been made can seem unstable, most of all where that element is among its competing phases.", "r²SCAN can give a metal moments that are too large, or that the real one lacks, and can choose the wrong order."], "caution": "The crystal's structure or ground state is in some doubt; see the notes after the results.", "structure": {"cell": {"a": 10.198}, "sites": [["La", "24g", 0, 0.1913, 0.31], ["Co", "12e", 0.1106, 0, 0.5], ["In", "2a", 0, 0, 0]], "relaxed_in": "r²SCAN", "starting_structure": "a calculated one from the Materials Project"}, "values": {"filled_shells": {"La 5d": {"electrons_per_atom": 2.3, "centre_eV": -1.46, "lower_mark_eV": -3.0, "upper_mark_eV": -0.3}, "La 4f": {"electrons_per_atom": 0.2, "centre_eV": -1.14, "lower_mark_eV": -2.5, "upper_mark_eV": -0.2}, "Co 3d": {"electrons_per_atom": 7.9, "centre_eV": -1.7, "lower_mark_eV": -2.8, "upper_mark_eV": -0.6}, "In 5s": {"electrons_per_atom": 1.3, "centre_eV": -5.23, "lower_mark_eV": -5.4, "upper_mark_eV": -3.4}, "In 5p": {"electrons_per_atom": 2.2, "centre_eV": -1.14, "lower_mark_eV": -2.3, "upper_mark_eV": -0.2}}, "states_at_the_fermi_level_per_eV_per_atom": 0.83, "mean_states_per_eV_per_atom_in_ranges_from_the_fermi_level": {"−1.5 to 0 eV": 1.43, "−0.3 to 0 eV": 0.97, "0 to 0.3 eV": 0.67, "0 to 1.5 eV": 1.27}, "shares_at_the_fermi_level_percent": {"La 5d": 48, "Co 3d": 27, "In 5p": 6, "La 4f": 5, "the rest": 14}, "states_at_the_fermi_level_per_eV_per_atom_of_its_element": {"La 5d": 0.63, "La 4f": 0.071, "Co 3d": 0.71, "In 5s": 0.015, "In 5p": 0.9}}, "ground_state": {"method": "r²SCAN", "program": "our DFT code", "energy_above_hull_meV_per_atom": 54, "magnetic_order": "ferrimagnetic", "kind_of_order_is_decided_in_this_method": false}, "notes_on_the_results": {"notes": ["Within 1.5 eV of the Fermi level the density of states, per eV and atom and averaged over about 0.1 eV, is highest (1.98) at −1.20 eV. It stays above half of that from −2.63 to −0.18 eV, which reaches beyond those 1.5 eV. Within 1.5 eV of the Fermi level it is lowest (0.63) at +0.15 eV.", "The remaining notes are on the crystal's structure and ground state.", "The magnetic order is undecided, since the lowest states are too close to rank with confidence.", "A non-collinear magnetic order, of which none was calculated, is likely to be lower."]}, "run_times": {"this_property": ["Our DFT code, r²SCAN single point with density of states (19 atoms, 5×5×5 k-mesh, 9×9×9 k-mesh for the density of states, spin-polarised): 2.7 min on 16 vCPUs (AMD EPYC)."]}}